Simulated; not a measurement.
{"material": "amorphous P₀.₆Zr₀.₄O₂.₃ on 4H-SiC", "family": "amorphous insulators on GaN and silicon carbide", "design": {"channel": "4H-SiC", "host": "P", "guest": "Zr", "share": 0.4, "nitrogen": 0}, "what": "one periodic stack of amorphous P₀.₆Zr₀.₄O₂.₃ and 4H-SiC(0001), with two interfaces", "formula": "Zr12C120H24O81P18Si120", "method": "Quenched from the melt with the learned potential PET-MAD, and partly relaxed in r²SCAN with the channel's inner planes held. The barriers use this stack's line-up, HSE06 edges for the channel, and dielectric-dependent PBE0 edges for the vibrating glass. The channel is two mirrored halves, whose backs are capped with hydrogen and face each other across a gap.", "check_against_measurements": {"summary": "Barriers for holes were compared with 18 photoemission values from three groups, mostly of simple oxides on GaN. A change of insulator within one group's values was 0.63 eV off, against 1.03 eV for predicting no change, but among the metal oxides alone it was hardly better than predicting no change. Barriers for electrons failed the same check (1.6 eV off, no better than no change), and oxynitrides, the interface's own dipole and the other properties are unchecked.", "properties": {"barrier for holes": {"bar": "missed, with an error in a change of 0.63 eV, where 0.5 was allowed and predicting no change gives 1.03", "least_change_taken_as_resolved": "0.65 eV"}}, "failed": {"barrier for electrons": "an error in a change of 1.63 eV, against a bar of 0.50 and 1.60 for predicting no change"}}, "known_limit": "Against 12 measured cases on GaN and SiC, ten of this method's conduction edges were within about 0.8 eV, as often high as low. MgO's was about 3 eV too low, and that of an oxide of Al and Ti 1.5 eV too high. So a change in the barrier for electrons between insulators was no better than predicting none.", "caveats": ["By our own rule, a cell is partly crystallised if its cations' strongest Bragg peak is over half a perfect crystal's. Glassy ones have 0.15 to 0.4 of it, and some lie between.", "The hybrid's gaps of these glasses can miss those of real films by about 2 eV either way. Silica's is 9.9 eV against a measured 8.9 (Afanas'ev and Stesmans, 2000), and MgO's barriers on GaN are 2.3 eV for holes and 0.1 for electrons, against a measured 1.2 and 2.8 (Supardan and colleagues, 2019)."], "quench_ps": 13.8, "partly_crystallised": false, "strongest_bragg_peak_of_the_cations": 0.201, "barriers_ev": {"electrons": 2.668, "holes": 1.775}, "r2scan_gap_at_one_k_point_ev": 2.44, "largest_force_left_ev_angstrom": 0.094, "structure_from_learned_potential": {"lattice_angstrom": [[9.228, 5.328, 0.0], [-9.228, 5.328, 0.0], [0.0, 0.0, 45.943]], "sites_fractional": [["Si", 0.0032, 0.505, 0.5985], ["Si", 0.1655, 0.8321, 0.5977], ["Si", 0.0084, 0.0051, 0.5971], ["Si", 0.1707, 0.3357, 0.5951], ["Si", 0.3293, 0.6676, 0.5976], ["Si", 0.334, 0.1725, 0.5948], ["Si", 0.4968, 0.4998, 0.593], ["Si", 0.6691, 0.8312, 0.597], ["Si", 0.501, 0.004, 0.5955], ["Si", 0.666, 0.3334, 0.5944], ["Si", 0.8315, 0.6677, 0.5952], ["Si", 0.8278, 0.1682, 0.5975], ["C", 0.1658, 0.6682, 0.5824], ["C", 0.3323, 0.0021, 0.5839], ["C", 0.1686, 0.1701, 0.5812], ["C", 0.3323, 0.504, 0.5815], ["C", 0.5017, 0.835, 0.5846], ["C", 0.5017, 0.335, 0.5811], ["C", 0.6652, 0.6667, 0.5818], ["C", 0.835, 0.0028, 0.585], ["C", 0.6665, 0.1677, 0.5813], ["C", 0.8344, 0.501, 0.5836], ["C", 0.0, 0.8342, 0.5831], ["C", 0.9991, 0.3336, 0.5852], ["Si", 0.1662, 0.6667, 0.5419], ["Si", 0.3327, 1.0, 0.5419], ["Si", 0.1668, 0.167, 0.5409], ["Si", 0.3326, 0.5009, 0.541], ["Si", 0.5002, 0.8334, 0.5423], ["Si", 0.5003, 0.3333, 0.5406], ["Si", 0.6665, 0.667, 0.541], ["Si", 0.8336, 0.0008, 0.5425], ["Si", 0.6668, 0.1666, 0.5409], ["Si", 0.8342, 0.5006, 0.5418], ["Si", 0.0003, 0.8334, 0.5419], ["Si", 0.9997, 0.3334, 0.5424], ["C", 0.1667, 0.5, 0.5281], ["C", 0.3333, 0.8333, 0.5281], ["C", 0.1667, 1.0, 0.5281], ["C", 0.3333, 0.3333, 0.5281], ["C", 0.5, 0.6667, 0.5281], ["C", 0.5, 0.1667, 0.5281], ["C", 0.6667, 0.5, 0.5281], ["C", 0.8333, 0.8333, 0.5281], ["C", 0.6667, 1.0, 0.5281], ["C", 0.8333, 0.3333, 0.5281], ["C", 0.0, 0.6667, 0.5281], ["C", 0.0, 0.1667, 0.5281], ["Si", 0.1667, 0.5, 0.4869], ["Si", 0.3333, 0.8333, 0.4869], ["Si", 0.1667, 1.0, 0.4869], ["Si", 0.3333, 0.3333, 0.4869], ["Si", 0.5, 0.6667, 0.4869], ["Si", 0.5, 0.1667, 0.4869], ["Si", 0.6667, 0.5, 0.4869], ["Si", 0.8333, 0.8333, 0.4869], ["Si", 0.6667, 1.0, 0.4869], ["Si", 0.8333, 0.3333, 0.4869], ["Si", 0.0, 0.6667, 0.4869], ["Si", 0.0, 0.1667, 0.4869], ["C", 0.1667, 0.6667, 0.4732], ["C", 0.3333, 0.0, 0.4732], ["C", 0.1667, 0.1667, 0.4732], ["C", 0.3333, 0.5, 0.4732], ["C", 0.5, 0.8333, 0.4732], ["C", 0.5, 0.3333, 0.4732], ["C", 0.6667, 0.6667, 0.4732], ["C", 0.8333, 0.0, 0.4732], ["C", 0.6667, 0.1667, 0.4732], ["C", 0.8333, 0.5, 0.4732], ["C", 0.0, 0.8333, 0.4732], ["C", 0.0, 0.3333, 0.4732], ["Si", 0.1667, 0.6667, 0.4321], ["Si", 0.3333, 0.0, 0.4321], ["Si", 0.1667, 0.1667, 0.4321], ["Si", 0.3333, 0.5, 0.4321], ["Si", 0.5, 0.8333, 0.4321], ["Si", 0.5, 0.3333, 0.4321], ["Si", 0.6667, 0.6667, 0.4321], ["Si", 0.8333, 0.0, 0.4321], ["Si", 0.6667, 0.1667, 0.4321], ["Si", 0.8333, 0.5, 0.4321], ["Si", 0.0, 0.8333, 0.4321], ["Si", 0.0, 0.3333, 0.4321], ["C", 1.0, 0.5, 0.4185], ["C", 0.1667, 0.8333, 0.4185], ["C", 0.0, 0.0, 0.4185], ["C", 0.1667, 0.3333, 0.4185], ["C", 0.3333, 0.6667, 0.4185], ["C", 0.3333, 0.1667, 0.4185], ["C", 0.5, 0.5, 0.4185], ["C", 0.6667, 0.8333, 0.4185], ["C", 0.5, 1.0, 0.4185], ["C", 0.6667, 0.3333, 0.4185], ["C", 0.8333, 0.6667, 0.4185], ["C", 0.8333, 0.1667, 0.4185], ["Si", 1.0, 0.5, 0.3773], ["Si", 0.1667, 0.8333, 0.3773], ["Si", 0.0, 0.0, 0.3773], ["Si", 0.1667, 0.3333, 0.3773], ["Si", 0.3333, 0.6667, 0.3773], ["Si", 0.3333, 0.1667, 0.3773], ["Si", 0.5, 0.5, 0.3773], ["Si", 0.6667, 0.8333, 0.3773], ["Si", 0.5, 1.0, 0.3773], ["Si", 0.6667, 0.3333, 0.3773], ["Si", 0.8333, 0.6667, 0.3773], ["Si", 0.8333, 0.1667, 0.3773], ["C", 0.1667, 0.6667, 0.3635], ["C", 0.3333, 0.0, 0.3635], ["C", 0.1667, 0.1667, 0.3635], ["C", 0.3333, 0.5, 0.3635], ["C", 0.5, 0.8333, 0.3635], ["C", 0.5, 0.3333, 0.3635], ["C", 0.6667, 0.6667, 0.3635], ["C", 0.8333, 0.0, 0.3635], ["C", 0.6667, 0.1667, 0.3635], ["C", 0.8333, 0.5, 0.3635], ["C", 0.0, 0.8333, 0.3635], ["C", 0.0, 0.3333, 0.3635], ["H", 0.1667, 0.6667, 0.3403], ["H", 0.3333, 0.0, 0.3403], ["H", 0.1667, 0.1667, 0.3403], ["H", 0.3333, 0.5, 0.3403], ["H", 0.5, 0.8333, 0.3403], ["H", 0.5, 0.3333, 0.3403], ["H", 0.6667, 0.6667, 0.3403], ["H", 0.8333, 0.0, 0.3403], ["H", 0.6667, 0.1667, 0.3403], ["H", 0.8333, 0.5, 0.3403], ["H", 0.0, 0.8333, 0.3403], ["H", 0.0, 0.3333, 0.3403], ["Si", 0.0018, 0.5012, 0.9996], ["Si", 0.1695, 0.8395, 0.9997], ["Si", 0.0062, 0.0161, 0.9964], ["Si", 0.1651, 0.3353, 0.0022], ["Si", 0.3335, 0.666, 0.0019], ["Si", 0.334, 0.1712, 0.0027], ["Si", 0.4967, 0.5021, 0.0027], ["Si", 0.662, 0.8317, 0.0002], ["Si", 0.493, 0.9966, 0.0006], ["Si", 0.6578, 0.3309, 0.9977], ["Si", 0.8283, 0.6666, 0.9983], ["Si", 0.8303, 0.1777, 0.9968], ["C", 0.1678, 0.6712, 0.0131], ["C", 0.3317, 0.0014, 0.0149], ["C", 0.1651, 0.169, 0.0148], ["C", 0.3305, 0.5006, 0.0156], ["C", 0.499, 0.8341, 0.0145], ["C", 0.5004, 0.3384, 0.0148], ["C", 0.6664, 0.6688, 0.0143], ["C", 0.8321, 0.0046, 0.0097], ["C", 0.6605, 0.1658, 0.0124], ["C", 0.8306, 0.5, 0.0115], ["C", 0.9989, 0.8391, 0.0099], ["C", 0.9977, 0.3342, 0.0143], ["Si", 0.1669, 0.6676, 0.0547], ["Si", 0.3333, 0.9999, 0.0554], ["Si", 0.1655, 0.1664, 0.0553], ["Si", 0.3325, 0.4998, 0.0559], ["Si", 0.5001, 0.8338, 0.0553], ["Si", 0.5008, 0.3345, 0.0553], ["Si", 0.6671, 0.667, 0.0552], ["Si", 0.8337, 0.0014, 0.0534], ["Si", 0.6658, 0.1668, 0.054], ["Si", 0.8323, 0.4997, 0.0538], ["Si", 0.9997, 0.8349, 0.0536], ["Si", 0.999, 0.3331, 0.0548], ["C", 0.1667, 0.5, 0.0684], ["C", 0.3333, 0.8333, 0.0684], ["C", 0.1667, 1.0, 0.0684], ["C", 0.3333, 0.3333, 0.0684], ["C", 0.5, 0.6667, 0.0684], ["C", 0.5, 0.1667, 0.0684], ["C", 0.6667, 0.5, 0.0684], ["C", 0.8333, 0.8333, 0.0684], ["C", 0.6667, 1.0, 0.0684], ["C", 0.8333, 0.3333, 0.0684], ["C", 0.0, 0.6667, 0.0684], ["C", 0.0, 0.1667, 0.0684], ["Si", 0.1667, 0.5, 0.1096], ["Si", 0.3333, 0.8333, 0.1096], ["Si", 0.1667, 1.0, 0.1096], ["Si", 0.3333, 0.3333, 0.1096], ["Si", 0.5, 0.6667, 0.1096], ["Si", 0.5, 0.1667, 0.1096], ["Si", 0.6667, 0.5, 0.1096], ["Si", 0.8333, 0.8333, 0.1096], ["Si", 0.6667, 1.0, 0.1096], ["Si", 0.8333, 0.3333, 0.1096], ["Si", 0.0, 0.6667, 0.1096], ["Si", 0.0, 0.1667, 0.1096], ["C", 0.1667, 0.6667, 0.1233], ["C", 0.3333, 0.0, 0.1233], ["C", 0.1667, 0.1667, 0.1233], ["C", 0.3333, 0.5, 0.1233], ["C", 0.5, 0.8333, 0.1233], ["C", 0.5, 0.3333, 0.1233], ["C", 0.6667, 0.6667, 0.1233], ["C", 0.8333, 0.0, 0.1233], ["C", 0.6667, 0.1667, 0.1233], ["C", 0.8333, 0.5, 0.1233], ["C", 0.0, 0.8333, 0.1233], ["C", 0.0, 0.3333, 0.1233], ["Si", 0.1667, 0.6667, 0.1644], ["Si", 0.3333, 0.0, 0.1644], ["Si", 0.1667, 0.1667, 0.1644], ["Si", 0.3333, 0.5, 0.1644], ["Si", 0.5, 0.8333, 0.1644], ["Si", 0.5, 0.3333, 0.1644], ["Si", 0.6667, 0.6667, 0.1644], ["Si", 0.8333, 0.0, 0.1644], ["Si", 0.6667, 0.1667, 0.1644], ["Si", 0.8333, 0.5, 0.1644], ["Si", 0.0, 0.8333, 0.1644], ["Si", 0.0, 0.3333, 0.1644], ["C", 1.0, 0.5, 0.178], ["C", 0.1667, 0.8333, 0.178], ["C", 0.0, 0.0, 0.178], ["C", 0.1667, 0.3333, 0.178], ["C", 0.3333, 0.6667, 0.178], ["C", 0.3333, 0.1667, 0.178], ["C", 0.5, 0.5, 0.178], ["C", 0.6667, 0.8333, 0.178], ["C", 0.5, 1.0, 0.178], ["C", 0.6667, 0.3333, 0.178], ["C", 0.8333, 0.6667, 0.178], ["C", 0.8333, 0.1667, 0.178], ["Si", 1.0, 0.5, 0.2192], ["Si", 0.1667, 0.8333, 0.2192], ["Si", 0.0, 0.0, 0.2192], ["Si", 0.1667, 0.3333, 0.2192], ["Si", 0.3333, 0.6667, 0.2192], ["Si", 0.3333, 0.1667, 0.2192], ["Si", 0.5, 0.5, 0.2192], ["Si", 0.6667, 0.8333, 0.2192], ["Si", 0.5, 1.0, 0.2192], ["Si", 0.6667, 0.3333, 0.2192], ["Si", 0.8333, 0.6667, 0.2192], ["Si", 0.8333, 0.1667, 0.2192], ["C", 0.1667, 0.6667, 0.2329], ["C", 0.3333, 0.0, 0.2329], ["C", 0.1667, 0.1667, 0.2329], ["C", 0.3333, 0.5, 0.2329], ["C", 0.5, 0.8333, 0.2329], ["C", 0.5, 0.3333, 0.2329], ["C", 0.6667, 0.6667, 0.2329], ["C", 0.8333, 0.0, 0.2329], ["C", 0.6667, 0.1667, 0.2329], ["C", 0.8333, 0.5, 0.2329], ["C", 0.0, 0.8333, 0.2329], ["C", 0.0, 0.3333, 0.2329], ["H", 0.1667, 0.6667, 0.2562], ["H", 0.3333, 0.0, 0.2562], ["H", 0.1667, 0.1667, 0.2562], ["H", 0.3333, 0.5, 0.2562], ["H", 0.5, 0.8333, 0.2562], ["H", 0.5, 0.3333, 0.2562], ["H", 0.6667, 0.6667, 0.2562], ["H", 0.8333, 0.0, 0.2562], ["H", 0.6667, 0.1667, 0.2562], ["H", 0.8333, 0.5, 0.2562], ["H", 0.0, 0.8333, 0.2562], ["H", 0.0, 0.3333, 0.2562], ["O", 0.4886, 0.6504, 0.9199], ["Zr", 0.6921, 0.6652, 0.8729], ["O", 0.6278, 0.1773, 0.6775], ["O", 0.7762, 0.3187, 0.8966], ["O", 0.6025, 0.6158, 0.7611], ["O", 0.0573, 0.7331, 0.6918], ["O", 0.6296, 0.32, 0.9629], ["O", 0.4615, 0.9884, 0.7266], ["O", 0.6338, 0.6181, 0.6705], ["O", 0.886, 0.5548, 0.9265], ["O", 0.2444, 0.1992, 0.7962], ["Zr", 0.7455, 0.8016, 0.8039], ["O", 0.8731, 0.8461, 0.6697], ["O", 0.5176, 0.2595, 0.8913], ["O", 0.3431, 0.2081, 0.6304], ["Zr", 0.0858, 0.0867, 0.7653], ["O", 0.0104, 0.5158, 0.6336], ["O", 0.081, 0.4297, 0.7988], ["O", 0.4753, 0.4777, 0.6285], ["P", 0.7427, 0.9225, 0.7361], ["O", 0.0353, 0.0662, 0.9604], ["O", 0.2777, 0.0749, 0.6874], ["O", 0.8389, 0.9171, 0.7613], ["P", 0.4999, 0.5197, 0.7853], ["O", 0.3489, 0.1463, 0.7543], ["O", 0.3484, 0.3492, 0.6754], ["P", 0.0168, 0.7516, 0.7807], ["P", 0.279, 0.5989, 0.7121], ["O", 0.3208, 0.7308, 0.6926], ["O", 0.4878, 0.5187, 0.9665], ["Zr", 0.0753, 0.027, 0.675], ["O", 0.8163, 0.7933, 0.8433], ["P", 0.4313, 0.7685, 0.853], ["Zr", 0.4461, 0.1618, 0.7115], ["O", 0.5467, 0.7324, 0.8629], ["P", 0.3299, 0.9201, 0.9436], ["O", 0.2487, 0.2404, 0.9242], ["O", 0.1364, 0.2284, 0.7336], ["O", 0.4396, 0.1346, 0.8065], ["P", 0.193, 0.6932, 0.8985], ["O", 0.1917, 0.8598, 0.9634], ["Zr", 0.5995, 0.574, 0.715], ["O", 0.8323, 0.2128, 0.9628], ["Zr", 0.6157, 0.0904, 0.8173], ["O", 0.6547, 0.2395, 0.8489], ["O", 0.7013, 0.8079, 0.7136], ["Zr", 0.9269, 0.3785, 0.9302], ["O", 0.3103, 0.6975, 0.8767], ["O", 0.0163, 0.2374, 0.9227], ["O", 0.095, 0.6875, 0.7965], ["P", 0.5018, 0.9567, 0.7564], ["O", 0.9368, 0.326, 0.7539], ["O", 0.0439, 0.0209, 0.6309], ["O", 0.3653, 0.0457, 0.9245], ["O", 0.5196, 0.0337, 0.6316], ["P", 0.9816, 0.7564, 0.7178], ["P", 0.7489, 0.7355, 0.6525], ["O", 0.8134, 0.7364, 0.9098], ["O", 0.3557, 0.656, 0.9662], ["P", 0.3436, 0.3463, 0.6439], ["O", 0.115, 0.7636, 0.8878], ["O", 0.0917, 0.9157, 0.784], ["O", 0.4611, 0.9608, 0.9647], ["O", 0.9822, 0.1678, 0.7876], ["O", 0.0215, 0.5027, 0.9653], ["O", 0.3147, 0.6658, 0.6324], ["P", 0.6651, 0.3254, 0.876], ["O", 0.6565, 0.3089, 0.6305], ["O", 0.8104, 0.0739, 0.7239], ["O", 0.0408, 0.725, 0.7469], ["P", 0.7841, 0.61, 0.9305], ["O", 0.1367, 0.48, 0.6956], ["O", 0.8223, 0.6469, 0.7173], ["O", 0.1695, 0.8247, 0.6329], ["O", 0.5736, 0.5965, 0.8137], ["P", 0.4893, 0.6558, 0.9516], ["O", 0.7047, 0.4824, 0.8665], ["O", 0.5911, 0.8758, 0.751], ["O", 0.1742, 0.3358, 0.9664], ["P", 0.6495, 0.173, 0.6458], ["O", 0.8187, 0.2548, 0.8047], ["P", 0.1182, 0.2156, 0.942], ["O", 0.8055, 0.6711, 0.9627], ["O", 0.6814, 0.9401, 0.8104], ["O", 0.6262, 0.7949, 0.9646], ["O", 0.8595, 0.6889, 0.7878], ["O", 0.1157, 0.5362, 0.9085], ["Zr", 0.1649, 0.6723, 0.6602], ["O", 0.2039, 0.341, 0.6307], ["O", 0.6818, 0.8101, 0.6328], ["O", 0.3511, 0.4988, 0.7815], ["Zr", 0.4621, 0.2768, 0.9332], ["O", 0.0258, 0.919, 0.7193], ["O", 0.789, 0.171, 0.634], ["Zr", 0.0034, 0.2707, 0.7148], ["O", 0.3385, 0.1756, 0.9685], ["O", 0.2308, 0.6083, 0.7428], ["P", 0.9508, 0.2953, 0.7862], ["O", 0.5025, 0.3726, 0.784], ["O", 0.5568, 0.3716, 0.7166], ["P", 0.383, 0.2038, 0.7863], ["O", 0.3996, 0.5627, 0.7135], ["O", 0.3583, 0.6851, 0.8253], ["O", 0.6023, 0.0978, 0.7714], ["O", 0.4861, 0.9287, 0.8493], ["O", 0.3783, 0.8514, 0.7753], ["O", 0.6267, 0.4962, 0.9233], ["Zr", 0.2468, 0.6254, 0.7876], ["O", 0.0137, 0.1651, 0.6801], ["O", 0.3062, 0.7888, 0.925], ["O", 0.8102, 0.664, 0.6308]]}, "structure_after_r2scan": {"lattice_angstrom": [[9.228, 5.328, 0.0], [-9.228, 5.328, 0.0], [0.0, 0.0, 45.943]], "sites_fractional": [["Si", 0.0032, 0.5016, 0.5986], ["Si", 0.1655, 0.8294, 0.5981], ["Si", 0.0081, 0.0018, 0.5974], ["Si", 0.1696, 0.3326, 0.5952], ["Si", 0.3308, 0.6649, 0.5973], ["Si", 0.333, 0.1689, 0.5949], ["Si", 0.4958, 0.4962, 0.5936], ["Si", 0.6697, 0.828, 0.5975], ["Si", 0.5004, 0.0006, 0.5956], ["Si", 0.6655, 0.3301, 0.5949], ["Si", 0.831, 0.6638, 0.5952], ["Si", 0.8278, 0.1648, 0.5976], ["C", 0.1662, 0.6658, 0.5825], ["C", 0.3321, 0.9993, 0.584], ["C", 0.1677, 0.1671, 0.5812], ["C", 0.332, 0.5008, 0.5815], ["C", 0.5027, 0.8328, 0.5847], ["C", 0.5016, 0.3323, 0.5815], ["C", 0.6644, 0.6634, 0.582], ["C", 0.8348, 0.9999, 0.5852], ["C", 0.6661, 0.165, 0.5814], ["C", 0.834, 0.4978, 0.5837], ["C", 0.9995, 0.831, 0.5833], ["C", 0.9986, 0.3308, 0.5851], ["Si", 0.1661, 0.6663, 0.542], ["Si", 0.3326, 0.9995, 0.542], ["Si", 0.1666, 0.1666, 0.5411], ["Si", 0.3326, 0.5004, 0.5412], ["Si", 0.5006, 0.833, 0.5423], ["Si", 0.5004, 0.333, 0.5409], ["Si", 0.666, 0.6663, 0.5412], ["Si", 0.8336, 0.0002, 0.5426], ["Si", 0.6667, 0.1662, 0.5411], ["Si", 0.834, 0.4998, 0.542], ["Si", 0.0003, 0.8328, 0.5421], ["Si", 0.9997, 0.3328, 0.5425], ["C", 0.1667, 0.5, 0.5281], ["C", 0.3333, 0.8333, 0.5281], ["C", 0.1667, 1.0, 0.5281], ["C", 0.3333, 0.3333, 0.5281], ["C", 0.5, 0.6667, 0.5281], ["C", 0.5, 0.1667, 0.5281], ["C", 0.6667, 0.5, 0.5281], ["C", 0.8333, 0.8333, 0.5281], ["C", 0.6667, 1.0, 0.5281], ["C", 0.8333, 0.3333, 0.5281], ["C", 0.0, 0.6667, 0.5281], ["C", 0.0, 0.1667, 0.5281], ["Si", 0.1667, 0.5, 0.4869], ["Si", 0.3333, 0.8333, 0.4869], ["Si", 0.1667, 1.0, 0.4869], ["Si", 0.3333, 0.3333, 0.4869], ["Si", 0.5, 0.6667, 0.4869], ["Si", 0.5, 0.1667, 0.4869], ["Si", 0.6667, 0.5, 0.4869], ["Si", 0.8333, 0.8333, 0.4869], ["Si", 0.6667, 1.0, 0.4869], ["Si", 0.8333, 0.3333, 0.4869], ["Si", 0.0, 0.6667, 0.4869], ["Si", 0.0, 0.1667, 0.4869], ["C", 0.1667, 0.6667, 0.4732], ["C", 0.3333, 0.0, 0.4732], ["C", 0.1667, 0.1667, 0.4732], ["C", 0.3333, 0.5, 0.4732], ["C", 0.5, 0.8333, 0.4732], ["C", 0.5, 0.3333, 0.4732], ["C", 0.6667, 0.6667, 0.4732], ["C", 0.8333, 0.0, 0.4732], ["C", 0.6667, 0.1667, 0.4732], ["C", 0.8333, 0.5, 0.4732], ["C", 0.0, 0.8333, 0.4732], ["C", 0.0, 0.3333, 0.4732], ["Si", 0.1667, 0.6667, 0.4321], ["Si", 0.3333, 0.0, 0.4321], ["Si", 0.1667, 0.1667, 0.4321], ["Si", 0.3333, 0.5, 0.4321], ["Si", 0.5, 0.8333, 0.4321], ["Si", 0.5, 0.3333, 0.4321], ["Si", 0.6667, 0.6667, 0.4321], ["Si", 0.8333, 0.0, 0.4321], ["Si", 0.6667, 0.1667, 0.4321], ["Si", 0.8333, 0.5, 0.4321], ["Si", 0.0, 0.8333, 0.4321], ["Si", 0.0, 0.3333, 0.4321], ["C", 1.0, 0.5, 0.4185], ["C", 0.1667, 0.8333, 0.4185], ["C", 0.0, 0.0, 0.4185], ["C", 0.1667, 0.3333, 0.4185], ["C", 0.3333, 0.6667, 0.4185], ["C", 0.3333, 0.1667, 0.4185], ["C", 0.5, 0.5, 0.4185], ["C", 0.6667, 0.8333, 0.4185], ["C", 0.5, 1.0, 0.4185], ["C", 0.6667, 0.3333, 0.4185], ["C", 0.8333, 0.6667, 0.4185], ["C", 0.8333, 0.1667, 0.4185], ["Si", 1.0, 0.5, 0.3773], ["Si", 0.1667, 0.8333, 0.3773], ["Si", 0.0, 0.0, 0.3773], ["Si", 0.1667, 0.3333, 0.3773], ["Si", 0.3333, 0.6667, 0.3773], ["Si", 0.3333, 0.1667, 0.3773], ["Si", 0.5, 0.5, 0.3773], ["Si", 0.6667, 0.8333, 0.3773], ["Si", 0.5, 1.0, 0.3773], ["Si", 0.6667, 0.3333, 0.3773], ["Si", 0.8333, 0.6667, 0.3773], ["Si", 0.8333, 0.1667, 0.3773], ["C", 0.1667, 0.6667, 0.3635], ["C", 0.3333, 0.0, 0.3635], ["C", 0.1667, 0.1667, 0.3635], ["C", 0.3333, 0.5, 0.3635], ["C", 0.5, 0.8333, 0.3635], ["C", 0.5, 0.3333, 0.3635], ["C", 0.6667, 0.6667, 0.3635], ["C", 0.8333, 0.0, 0.3635], ["C", 0.6667, 0.1667, 0.3635], ["C", 0.8333, 0.5, 0.3635], ["C", 0.0, 0.8333, 0.3635], ["C", 0.0, 0.3333, 0.3635], ["H", 0.1667, 0.6667, 0.3403], ["H", 0.3333, 0.0, 0.3403], ["H", 0.1667, 0.1667, 0.3403], ["H", 0.3333, 0.5, 0.3403], ["H", 0.5, 0.8333, 0.3403], ["H", 0.5, 0.3333, 0.3403], ["H", 0.6667, 0.6667, 0.3403], ["H", 0.8333, 0.0, 0.3403], ["H", 0.6667, 0.1667, 0.3403], ["H", 0.8333, 0.5, 0.3403], ["H", 0.0, 0.8333, 0.3403], ["H", 0.0, 0.3333, 0.3403], ["Si", 0.0033, 0.5003, 0.9998], ["Si", 0.1704, 0.8378, 0.9998], ["Si", 0.0077, 0.0136, 0.9967], ["Si", 0.1661, 0.3337, 0.0023], ["Si", 0.3344, 0.6648, 0.0021], ["Si", 0.3355, 0.17, 0.0027], ["Si", 0.4977, 0.501, 0.0028], ["Si", 0.6634, 0.8308, 0.0003], ["Si", 0.4939, 0.9954, 0.0008], ["Si", 0.6591, 0.3299, 0.9979], ["Si", 0.8292, 0.6647, 0.9983], ["Si", 0.832, 0.1762, 0.9973], ["C", 0.1687, 0.6704, 0.0133], ["C", 0.3324, 0.0002, 0.015], ["C", 0.1666, 0.1678, 0.0149], ["C", 0.331, 0.4991, 0.0156], ["C", 0.5002, 0.8336, 0.0146], ["C", 0.5014, 0.3375, 0.0149], ["C", 0.6678, 0.6679, 0.0143], ["C", 0.8336, 0.0034, 0.0098], ["C", 0.6616, 0.1646, 0.0125], ["C", 0.8319, 0.4991, 0.0117], ["C", 0.9996, 0.8371, 0.0099], ["C", 0.9993, 0.3334, 0.0145], ["Si", 0.1672, 0.6674, 0.0546], ["Si", 0.3333, 0.9996, 0.0553], ["Si", 0.1658, 0.1663, 0.0552], ["Si", 0.3324, 0.4993, 0.0558], ["Si", 0.5002, 0.8337, 0.0552], ["Si", 0.5009, 0.3344, 0.0553], ["Si", 0.6673, 0.6667, 0.055], ["Si", 0.8338, 0.001, 0.0533], ["Si", 0.6658, 0.1663, 0.054], ["Si", 0.8324, 0.4993, 0.0537], ["Si", 0.9999, 0.8345, 0.0535], ["Si", 0.9993, 0.3329, 0.0548], ["C", 0.1667, 0.5, 0.0684], ["C", 0.3333, 0.8333, 0.0684], ["C", 0.1667, 1.0, 0.0684], ["C", 0.3333, 0.3333, 0.0684], ["C", 0.5, 0.6667, 0.0684], ["C", 0.5, 0.1667, 0.0684], ["C", 0.6667, 0.5, 0.0684], ["C", 0.8333, 0.8333, 0.0684], ["C", 0.6667, 1.0, 0.0684], ["C", 0.8333, 0.3333, 0.0684], ["C", 0.0, 0.6667, 0.0684], ["C", 0.0, 0.1667, 0.0684], ["Si", 0.1667, 0.5, 0.1096], ["Si", 0.3333, 0.8333, 0.1096], ["Si", 0.1667, 1.0, 0.1096], ["Si", 0.3333, 0.3333, 0.1096], ["Si", 0.5, 0.6667, 0.1096], ["Si", 0.5, 0.1667, 0.1096], ["Si", 0.6667, 0.5, 0.1096], ["Si", 0.8333, 0.8333, 0.1096], ["Si", 0.6667, 1.0, 0.1096], ["Si", 0.8333, 0.3333, 0.1096], ["Si", 0.0, 0.6667, 0.1096], ["Si", 0.0, 0.1667, 0.1096], ["C", 0.1667, 0.6667, 0.1233], ["C", 0.3333, 0.0, 0.1233], ["C", 0.1667, 0.1667, 0.1233], ["C", 0.3333, 0.5, 0.1233], ["C", 0.5, 0.8333, 0.1233], ["C", 0.5, 0.3333, 0.1233], ["C", 0.6667, 0.6667, 0.1233], ["C", 0.8333, 0.0, 0.1233], ["C", 0.6667, 0.1667, 0.1233], ["C", 0.8333, 0.5, 0.1233], ["C", 0.0, 0.8333, 0.1233], ["C", 0.0, 0.3333, 0.1233], ["Si", 0.1667, 0.6667, 0.1644], ["Si", 0.3333, 0.0, 0.1644], ["Si", 0.1667, 0.1667, 0.1644], ["Si", 0.3333, 0.5, 0.1644], ["Si", 0.5, 0.8333, 0.1644], ["Si", 0.5, 0.3333, 0.1644], ["Si", 0.6667, 0.6667, 0.1644], ["Si", 0.8333, 0.0, 0.1644], ["Si", 0.6667, 0.1667, 0.1644], ["Si", 0.8333, 0.5, 0.1644], ["Si", 0.0, 0.8333, 0.1644], ["Si", 0.0, 0.3333, 0.1644], ["C", 1.0, 0.5, 0.178], ["C", 0.1667, 0.8333, 0.178], ["C", 0.0, 0.0, 0.178], ["C", 0.1667, 0.3333, 0.178], ["C", 0.3333, 0.6667, 0.178], ["C", 0.3333, 0.1667, 0.178], ["C", 0.5, 0.5, 0.178], ["C", 0.6667, 0.8333, 0.178], ["C", 0.5, 1.0, 0.178], ["C", 0.6667, 0.3333, 0.178], ["C", 0.8333, 0.6667, 0.178], ["C", 0.8333, 0.1667, 0.178], ["Si", 1.0, 0.5, 0.2192], ["Si", 0.1667, 0.8333, 0.2192], ["Si", 0.0, 0.0, 0.2192], ["Si", 0.1667, 0.3333, 0.2192], ["Si", 0.3333, 0.6667, 0.2192], ["Si", 0.3333, 0.1667, 0.2192], ["Si", 0.5, 0.5, 0.2192], ["Si", 0.6667, 0.8333, 0.2192], ["Si", 0.5, 1.0, 0.2192], ["Si", 0.6667, 0.3333, 0.2192], ["Si", 0.8333, 0.6667, 0.2192], ["Si", 0.8333, 0.1667, 0.2192], ["C", 0.1667, 0.6667, 0.2329], ["C", 0.3333, 0.0, 0.2329], ["C", 0.1667, 0.1667, 0.2329], ["C", 0.3333, 0.5, 0.2329], ["C", 0.5, 0.8333, 0.2329], ["C", 0.5, 0.3333, 0.2329], ["C", 0.6667, 0.6667, 0.2329], ["C", 0.8333, 0.0, 0.2329], ["C", 0.6667, 0.1667, 0.2329], ["C", 0.8333, 0.5, 0.2329], ["C", 0.0, 0.8333, 0.2329], ["C", 0.0, 0.3333, 0.2329], ["H", 0.1667, 0.6667, 0.2562], ["H", 0.3333, 0.0, 0.2562], ["H", 0.1667, 0.1667, 0.2562], ["H", 0.3333, 0.5, 0.2562], ["H", 0.5, 0.8333, 0.2562], ["H", 0.5, 0.3333, 0.2562], ["H", 0.6667, 0.6667, 0.2562], ["H", 0.8333, 0.0, 0.2562], ["H", 0.6667, 0.1667, 0.2562], ["H", 0.8333, 0.5, 0.2562], ["H", 0.0, 0.8333, 0.2562], ["H", 0.0, 0.3333, 0.2562], ["O", 0.49, 0.6491, 0.9204], ["Zr", 0.7118, 0.6529, 0.8719], ["O", 0.6288, 0.1664, 0.6777], ["O", 0.7923, 0.308, 0.8966], ["O", 0.6116, 0.5937, 0.7604], ["O", 0.058, 0.7105, 0.6912], ["O", 0.6311, 0.3182, 0.9631], ["O", 0.4667, 0.9681, 0.7289], ["O", 0.6342, 0.6102, 0.6705], ["O", 0.8856, 0.5428, 0.927], ["O", 0.2579, 0.178, 0.799], ["Zr", 0.7638, 0.7883, 0.8037], ["O", 0.877, 0.834, 0.6699], ["O", 0.5347, 0.2502, 0.8926], ["O", 0.3397, 0.2015, 0.6306], ["Zr", 0.1042, 0.0707, 0.7671], ["O", 0.0126, 0.5097, 0.6338], ["O", 0.0987, 0.4118, 0.8017], ["O", 0.4709, 0.4712, 0.6291], ["P", 0.7515, 0.9059, 0.7368], ["O", 0.0402, 0.0617, 0.9607], ["O", 0.2849, 0.059, 0.6883], ["O", 0.852, 0.9034, 0.7612], ["P", 0.5132, 0.5033, 0.7854], ["O", 0.3563, 0.1283, 0.7561], ["O", 0.3402, 0.3359, 0.6756], ["P", 0.0197, 0.7246, 0.78], ["P", 0.2837, 0.5841, 0.7129], ["O", 0.3212, 0.7119, 0.6924], ["O", 0.4904, 0.5182, 0.9667], ["Zr", 0.082, 0.013, 0.6748], ["O", 0.8371, 0.781, 0.8425], ["P", 0.4457, 0.7515, 0.8542], ["Zr", 0.4533, 0.1419, 0.7121], ["O", 0.5609, 0.7137, 0.8633], ["P", 0.3304, 0.9163, 0.9436], ["O", 0.2534, 0.2373, 0.9245], ["O", 0.1423, 0.2066, 0.735], ["O", 0.4571, 0.1188, 0.8073], ["P", 0.2047, 0.6838, 0.8984], ["O", 0.1927, 0.8558, 0.9635], ["Zr", 0.6025, 0.5566, 0.7146], ["O", 0.8362, 0.2115, 0.9633], ["Zr", 0.6302, 0.0727, 0.8183], ["O", 0.6636, 0.2199, 0.85], ["O", 0.7099, 0.791, 0.7145], ["Zr", 0.9369, 0.3734, 0.9309], ["O", 0.3299, 0.688, 0.8789], ["O", 0.017, 0.2266, 0.9228], ["O", 0.1028, 0.6643, 0.7953], ["P", 0.5148, 0.9404, 0.7582], ["O", 0.9549, 0.3082, 0.7568], ["O", 0.0437, 0.0145, 0.6312], ["O", 0.3625, 0.0407, 0.9245], ["O", 0.5189, 0.0279, 0.6318], ["P", 0.9834, 0.7353, 0.7173], ["P", 0.7504, 0.7279, 0.6526], ["O", 0.8253, 0.731, 0.9095], ["O", 0.3582, 0.6553, 0.9666], ["P", 0.3388, 0.3387, 0.6441], ["O", 0.1261, 0.748, 0.8851], ["O", 0.0896, 0.8884, 0.7846], ["O", 0.4617, 0.9598, 0.9648], ["O", 0.0008, 0.1492, 0.7902], ["O", 0.0268, 0.5025, 0.9657], ["O", 0.3207, 0.6624, 0.6321], ["P", 0.6791, 0.3117, 0.8764], ["O", 0.6558, 0.3029, 0.6312], ["O", 0.8126, 0.0573, 0.7249], ["O", 0.045, 0.7039, 0.7461], ["P", 0.7879, 0.6033, 0.9306], ["O", 0.1403, 0.4603, 0.6985], ["O", 0.8246, 0.6241, 0.7168], ["O", 0.1713, 0.8212, 0.6334], ["O", 0.5887, 0.5843, 0.8134], ["P", 0.4915, 0.6554, 0.9518], ["O", 0.7207, 0.4681, 0.8663], ["O", 0.5999, 0.8555, 0.7523], ["O", 0.1743, 0.3312, 0.9663], ["P", 0.6494, 0.1662, 0.6458], ["O", 0.8366, 0.2349, 0.8075], ["P", 0.1215, 0.2098, 0.9421], ["O", 0.8063, 0.6643, 0.9626], ["O", 0.6952, 0.9217, 0.8113], ["O", 0.6283, 0.7941, 0.9649], ["O", 0.8624, 0.6571, 0.7873], ["O", 0.1279, 0.5297, 0.9098], ["Zr", 0.1706, 0.6659, 0.6594], ["O", 0.2002, 0.3354, 0.6309], ["O", 0.6856, 0.8059, 0.6333], ["O", 0.3636, 0.481, 0.7821], ["Zr", 0.4656, 0.2721, 0.9331], ["O", 0.0301, 0.8977, 0.7185], ["O", 0.7887, 0.1651, 0.6341], ["Zr", 0.0096, 0.2516, 0.7167], ["O", 0.3435, 0.1742, 0.9686], ["O", 0.2461, 0.6035, 0.7439], ["P", 0.9693, 0.2766, 0.789], ["O", 0.5148, 0.3555, 0.7855], ["O", 0.5537, 0.3519, 0.7165], ["P", 0.3965, 0.1869, 0.7879], ["O", 0.4053, 0.5492, 0.714], ["O", 0.3667, 0.6658, 0.827], ["O", 0.6213, 0.083, 0.7721], ["O", 0.5027, 0.9119, 0.8503], ["O", 0.3973, 0.8401, 0.779], ["O", 0.6296, 0.4942, 0.9227], ["Zr", 0.2597, 0.6083, 0.7889], ["O", 0.0181, 0.1474, 0.6815], ["O", 0.3097, 0.7859, 0.9252], ["O", 0.8082, 0.6544, 0.6308]]}, "definitions": "The barrier for holes is the channel's valence edge less the insulator's, and that for electrons is the insulator's conduction edge less the channel's. By our own rule, the glass's valence edge passes over one filled level for every 20 anions, which in oxides usually puts it 0.2 to 0.7 eV under the highest, and with nitrogen can put it further. Its conduction edge passes over up to as many empty levels that are spread over fewer than ten atoms.", "run_times": ["r²SCAN and HSE06 on the channel's crystal (8 atoms): 8 s on 16 vCPUs (Intel Xeon).", "melt, quench and vibrations of the glass with PET-MAD, 6 runs (99 atoms): 1,820 to 2,513 s each on 4 vCPUs (AMD EPYC).", "r²SCAN relaxation of the glass in the DFT code, 6 runs (99 atoms): 142 to 941 s each on 16 vCPUs (AMD EPYC, Intel Xeon).", "levels of the glass in the DFT code, once with HSE06 and twice with dielectric-dependent PBE0, 6 runs (99 atoms): 174 to 318 s each on 16 vCPUs (AMD EPYC).", "melt and quench of the insulator on the channel with PET-MAD, 10 runs (279 atoms): 937 to 1,573 s each on 16 vCPUs (AMD EPYC, Intel Xeon).", "r²SCAN relaxation of the stack in the DFT code, 10 runs (375 atoms): 216 to 715 s each on 16 vCPUs (Intel Xeon)."]}